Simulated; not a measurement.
{"formula": "Li2FeCl4", "space_group": "Cmmm", "property": "band gap", "method": {"name": "HSE06, without phonons or spin–orbit coupling", "program": "dft", "known_error": "In our tests on 44 magnetic insulators of 3d metals, HSE06 missed the measured gap, mostly an edge of absorption, by 0.7 eV on average, and was usually too wide."}, "notes": ["Whether the gap is direct is judged in the zone of the magnetic cell, which is twice as large as the crystal's primitive cell and folds its bands.", "Excitations within a partly filled d shell can absorb light far below this gap.", "The remaining notes are on the crystal's structure and ground state.", "r²SCAN+U can choose the wrong magnetic order, or give one to a crystal that really has none."], "caution": "Some of these results are doubtful; see the notes after them.", "values": {"band_gap_eV": 3.86, "gap_type": "indirect, but nearly direct", "least_direct_gap_eV": 3.87, "sizes_of_the_largest_moments_within_atomic_spheres_μB": {"Fe": 3.61}}, "structure": {"cell": {"a": 7.334, "b": 10.155, "c": 3.66}, "sites": [["Li", "4e", 0.25, 0.25, 0], ["Fe", "2c", 0.5, 0, 0.5], ["Cl", "4g", 0.2654, 0, 0], ["Cl", "4j", 0, 0.2585, 0.5]], "relaxed_in": "r²SCAN+U (U = 2.5 eV on Fe)", "starting_structure": "a guess, made by putting other elements into a structure that a learned potential had relaxed, and scaling its cell"}, "ground_state": {"method": "r²SCAN+U", "program": "dft", "energy_above_hull_meV_per_atom": 5, "band_gap_eV": 3.34, "magnetic_order": "antiferromagnetic"}, "notes_on_the_results": {"notes": ["Those differ slightly, which adds to the error of any difference between the runs, and can by itself fail a check.", "HSE06 was started in more than one way, since it can stay in whichever state of an open shell it begins with.", "The run that is given began from the ground state's own filling of the orbitals, with a U on the d or f orbitals in its semilocal first stage alone.", "It ends 4.4 meV per atom below the state that HSE06 reaches from r²SCAN+U's moments alone, on the same structure.", "The remaining notes are on the crystal's structure and ground state.", "The crystal lies 5 meV per atom above another structure of this formula, one from the Materials Project in space group Imma."]}, "run_times": {"this_property": ["HSE06 single point with band energies, 2 runs (14 atoms, 30 k-points, bands at 7 k-points, spin-polarised): 15 to 17 s each on 16 vCPUs (AMD EPYC).", "PBEsol+U single point, 2 runs (14 atoms, 8 k-points, spin-polarised): 5 to 10 s each on 4 vCPUs.", "PBEsol+U search for the lowest filling of the orbitals (14 atoms, 8 k-points, spin-polarised, light settings): 35 s on 4 vCPUs (Intel Xeon).", "HSE06 single point with band energies (14 atoms, 30 k-points, bands at 7 k-points, spin-polarised): 2.9 min on 16 vCPUs (Intel Xeon).", "Together these used 59 vCPU-minutes."]}}